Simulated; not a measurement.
{"formula": "ErSb", "space_group": "Pm-3m", "property": "Bader charges", "method": {"name": "r²SCAN+rVV10, with Bader's analysis of the density", "program": "our DFT code", "known_error": "In our tests on ten compounds of lanthanides with 4f in the core, our DFT code's charge on the lanthanide was 0.03 to 0.08 e higher than VASP's, and no other element's differed by more."}, "notes": ["A Bader charge is not an oxidation state: in a salt it's usually smaller, and in an alloy it also counts how the atoms share the space.", "Our own script averages the atoms' charges, and gives any maximum of the density on a bond between two like atoms of a non-metal or metalloid to those atoms.", "Electrons between the atoms, as in an electride, count as an atom's unless the density has a maximum there.", "The values leave out spin–orbit coupling.", "The remaining notes are on the crystal's structure and ground state.", "Er is calculated as trivalent, with its 4f electrons held in the core, so their moment and levels are left out. Its PAW file is pslibrary's, regenerated with an added f projector that was set by agreement with VASP.", "The ground state's values with spin–orbit coupling are our DFT code's without it, plus the changes that VASP finds in r²SCAN, since our DFT code can't add it with our PAW files that hold 4f electrons in the core."], "structure": {"cell": {"a": 3.739}, "sites": [["Er", "1a", 0, 0, 0], ["Sb", "1b", 0.5, 0.5, 0.5]], "relaxed_in": "r²SCAN+rVV10", "starting_structure": "a calculated one from the Open Quantum Materials Database"}, "values": {"mean_charges_e": {"Er": 1.52, "Sb": -1.52}, "mean_basin_volumes_Å3": {"Er": 17.8, "Sb": 34.5}}, "ground_state": {"method": "r²SCAN+rVV10", "program": "our DFT code", "energy_above_hull_meV_per_atom": 439, "magnetic_order_without_4f_moments": "none"}, "notes_on_the_results": {"notes": ["The remaining notes are on the crystal's structure and ground state.", "The crystal lies 439 meV per atom above another structure of this formula, a measured one (COD 9008629) in space group Fm-3m."]}, "run_times": {"this_property": ["Our DFT code, r²SCAN+rVV10 single point with Bader charges (2 atoms, 4,394 k-points): 11 s on 4 vCPUs (Intel Xeon)."]}}